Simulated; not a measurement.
{"property": "adsorption energy", "adsorbate": "GaCl3", "adsorbate_name": "gallium trichloride", "adsorbate_formula": "Cl3Ga", "surface": "bare C54-TiSi₂(001)", "series": ["Adsorption of compounds of Ga on bare C54-TiSi₂(001), changing the ligands", "Adsorption of the compounds MCl3 on bare C54-TiSi₂(001), changing the central atom M", "Adsorption of GaCl3 on bare silicides and aluminides, changing the compound"], "definition": "The energy of the slab with one adsorbate, less those of the relaxed clean slab and the free adsorbate, so that a negative one means binding. It has no zero-point, thermal or spin–orbit term.", "method": "Plane-wave PAW DFT, with a dipole correction and Gaussian smearing of 0.2 eV, extrapolated to none. r²SCAN+rVV10 relaxed the slabs at a cutoff of 570 eV with a shifted 2×2 mesh, and their energies are single points with a Γ-centred 3×3 mesh. rev-vdW-DF2, vdW-DF2 and optB88-vdW each relaxed the lowest structure and its references again, with no search of its own (so a looser form may be lower in it) and with the slab scaled to its own lattice, at 510 eV (570 for vdW-DF2 and optB88-vdW). The free adsorbate is in a box, at Γ with 0.01 eV of smearing. The DFT code's cutoffs are the middle of a smooth edge, and its single points have its search for lower electronic states. The slab's runs have no spin.", "slab": "The slab was cut from the bulk crystal, with 4 atomic layers. The lowest 2 are held at the bulk's places. Its cell has 32 Ti and 64 Si, and one adsorbate on one side, which is 0.64 per nm².", "search": "The learned potential PET-MAD with D3 and another learned potential proposed poses from 208 starts and 48 further moves. DFT took a few steps in 15 trials, and went on to relax 7. The search was for the whole molecule, and didn't look for its reactions, whose products may lie much lower. Starts were put in contact, so a barrier may lie between the gas and a structure here.", "known_errors": "This sort of face wasn't checked against measurements. On others r²SCAN+rVV10 mostly bound small adsorbates too strongly, with mean errors of 23% for atoms, radicals and CO on bare metals, 31% for other molecules there and 41% on bare conducting compounds. Against the RPA on its own structures, on Cu, Ru, Mo and TiN, r²SCAN+rVV10 bound molecules more strongly by 0.42 eV on average (44%, in 38 cases), and atoms and radicals by 0.45 eV (12%, in 17). rev-vdW-DF2 did so by 21% and 13%. In 70 random cases, two searches that were at least as thorough as this one differed by over 0.05 eV in five (by up to 1.2 eV, or about 50%), and in a sixth only one of them found a minimum with the molecule whole. So a lower structure is missed in a few per cent or more. In 25 cases, 1.3 to 2 times the area moved the energy by 0.02 eV on average (1%), and 0.19 at most. On ten metallic faces two more held layers moved CO's and O's energies by 0.06 eV on average (2%), and by 0.13 at most.", "notes": ["This four-layer slab takes a slight (2×1) distortion, which is calculated and not a measured one.", "The energies count from a single molecule, but its vapour can be largely dimers or larger clusters, from which it would bind less strongly.", "The energies here count from a higher, metastable form."], "adsorption_energy_eV": {"r²SCAN+rVV10": -3.31, "rev-vdW-DF2": -3.25, "vdW-DF2": null, "optB88-vdW": null}, "why_null": {"vdW-DF2": "The slab doesn't keep its form in that functional, where atoms of the clean one moved by up to 1.0 Å.", "optB88-vdW": "It didn't keep this form in that functional. It is split into Cl2Ga (bonded to the surface's Si and Ti) and Cl (bonded to the surface's Ti). Within the adsorbate 1 Ga–Cl bond opened."}, "agreement": "The 2 functionals agree on the sign. They span 0.06 eV, or 2% of r²SCAN+rVV10's value.", "lower_product_from_another_start": {"about": "So in r²SCAN+rVV10 the whole adsorbate is at best metastable. The barrier to this wasn't calculated and may be high, and other products may lie lower.", "binding": "It is split into Ga (bonded to the surface's Si) and 3 × Cl (bonded to the surface's Ti). Within the adsorbate 3 Ga–Cl bonds opened.", "energy_from_the_same_zero_eV": {"r²SCAN+rVV10": -4.2, "rev-vdW-DF2": -4.46, "vdW-DF2": null, "optB88-vdW": -4.59}, "why_null": {"vdW-DF2": "The slab doesn't keep its form in that functional, where atoms of the clean one moved by up to 1.0 Å."}}, "log10_of_the_desorption_rate_per_s": {"about": "Only an estimate, which takes the binding energy for the barrier. Its prefactor of 1e16 per second is assumed, and could be off by two or three powers of ten. Each 0.1 eV of error in the energy is about another, and r²SCAN+rVV10 mostly binds too strongly, so the true rate is probably higher, and may lie outside the range. A reaction may come first.", "150 °C": {"r²SCAN+rVV10": -23, "range_over_the_functionals": [-23, -23]}, "300 °C": {"r²SCAN+rVV10": -13, "range_over_the_functionals": [-13, -13]}}, "in_r²SCAN+rVV10": {"geometry": {"about": "A bond here is a distance within 0.4 Å of the sum of two covalent radii, or 0.3 Å with H.", "binding": "2 of its Cl are each bonded to 1 Ti of the surface; its Ga is bonded to 1 Si of the surface.", "bonds_to_the_surface": {"adsorbate Cl (which had bonds to 1 Ga) to surface Ti": {"ang": [2.48, 2.48], "bond_index_ICOBI": [0.44, 0.41]}, "adsorbate Ga (which had bonds to 3 Cl) to surface Si": {"ang": [2.37], "bond_index_ICOBI": [0.78]}}, "height_of_its_lowest_Ga_over_the_outermost_Si_and_Ti_ang": 2.38, "its_most_changed_bonds_free_and_adsorbed_ang": {"Ga–Cl": [[2.1, 2.451], [2.1, 2.386], [2.1, 2.155]]}, "angles_free_and_adsorbed_deg": {"at its bonded Ga": [[120.0, 120.0, 120.0], [105.9, 106.5, 107.7]]}, "largest_move_in_the_slab_but_for_H_ang": {"Si": 0.26}, "shortest_distance_to_its_periodic_images_ang": 9.47}, "parts_of_the_energy_eV": {"straining_the_slab": 0.29, "straining_the_adsorbate": 1.93, "joining_the_two_in_those_shapes": -5.53}, "rVV10's_term_within_the_whole_eV": -0.39, "bader_charges_e": {"net_on_the_adsorbate's_atoms": -0.91, "at_its_closest_bonds_before_and_after": {"adsorbate Cl (which had bonds to 1 Ga)": [-0.54, -0.66], "surface Ti": [1.23, 1.35], "adsorbate Ga (which had bonds to 3 Cl)": [1.61, 1.01], "surface Si": [-0.58, -0.47]}}, "dipole_of_the_free_adsorbate_debye": 0.0, "work_function_clean_and_covered_eV": [3.84, 4.57], "d_band_centre_of_the_clean_site_from_the_fermi_level_eV": {"Ti": 0.96}, "vibrations": {"about": "Harmonic and unscaled. The slab is fixed but for atoms bonded to the adsorbate (unless 6.5 or more times as heavy as their partner), so some modes are partly the slab's. The zero-point change is with all of it fixed. The adsorbed list has only modes with over 12% of their kinetic energy on the adsorbate, so it may lack the Ga–Si stretching against the surface, in which mostly the slab's lighter atom moves. Modes against the surface are rough, and those under 100 cm⁻¹ aren't listed.", "free_per_cm": [464, 464, 378, 138, 125, 125], "adsorbed_per_cm": [424, 356, 293, 283, 221, 198, 177, 174, 169, 161, 153, 145, 116, 103], "change_of_zero_point_energy_on_adsorption_eV": 0.01}, "other_relaxed_structures": [{"binding": "2 of its Cl are each bonded to 1 Ti of the surface; its Ga is bonded to 1 Si of the surface.", "closest_bonds": ["adsorbate Cl (which had bonds to 1 Ga) to surface Ti, 2.46 Å", "adsorbate Cl (which had bonds to 1 Ga) to surface Ti, 2.48 Å"], "energy_from_the_same_zero_eV": -3.28}, {"binding": "2 of its Cl are each bonded to 1 Ti of the surface; its Ga is bonded to 1 Si and 1 Ti of the surface. Within the slab 1 Si–Si and 3 Si–Ti bonds opened and 1 Si–Ti and 1 Si–Si bonds formed.", "closest_bonds": ["adsorbate Cl (which had bonds to 1 Ga) to surface Ti, 2.50 Å", "adsorbate Cl (which had bonds to 1 Ga) to surface Ti, 2.51 Å"], "energy_from_the_same_zero_eV": -3.22}], "structure": {"about": "In Å, from the slab's nearest atom, with z along the outward normal.", "cell_ang": [[12.547, 0.0, 0.0], [-1.763, 12.492, 0.0], [0.0, 0.0, 27.0]], "adsorbate": ["Ga -0.34 0.08 2.34", "Cl 0.20 -2.30 2.51", "Cl 0.52 1.00 4.09", "Cl -2.71 0.31 2.55"], "nearest_atoms_of_the_slab": ["Si 0.00 0.00 0.00", "Ti 0.72 -2.63 0.11", "Ti -2.87 0.50 0.08", "Si -2.00 -1.94 -0.13", "Si -1.10 2.62 -0.09", "Ti 1.82 2.03 -0.08", "Si 2.57 -0.64 -0.02", "Si -4.55 -1.84 -0.07", "Si -0.98 -4.94 -0.08", "Si -5.55 1.21 -0.08"]}}, "as_the_other_functionals_relaxed_it": {"rev-vdW-DF2": {"lattice_longer_by_percent": 0.6, "bond_from_its_Cl_to_Ti_ang": 2.4}}, "orbital_levels_from_the_vacuum_eV": {"about": "An empty level within 1.2 eV of the vacuum is left out.", "r²SCAN+rVV10": {"free_adsorbate": {"highest_filled": -8.37, "lowest_empty": -2.71}}}, "runs_below": "They are those on the slab with its adsorbate, and any that ran out of memory. The references' had like inputs, and are left out with their warnings. The first steps were stopped after six on purpose, which the DFT code can call a failure.", "run_times": ["relaxations with a learned potential, and not DFT (100 atoms): 25 s on one shared H100.", "search for poses with the learned potential PET-MAD-S 1.6.0 and D3 (100 atoms): 799 s on 16 vCPUs (Intel Xeon).", "r²SCAN+rVV10 first steps from several poses in the DFT code, 5 runs (100 atoms): 344 to 3,050 s each on 8 vCPUs (AMD EPYC, Intel Xeon).", "r²SCAN+rVV10 relaxation, 6 runs (100 atoms): 171 to 888 s each on 8 vCPUs (AMD EPYC, Intel Xeon).", "r²SCAN+rVV10 forces at displaced structures, for vibrations, in the DFT code (100 atoms): 5,266 s on 8 vCPUs (Intel Xeon).", "r²SCAN+rVV10 single point, 4 runs (100 atoms): 253 to 624 s each on 16 vCPUs (AMD EPYC, Intel Xeon).", "rev-vdW-DF2 relaxation, 2 runs (100 atoms): 353 to 436 s each on 8 vCPUs (Intel Xeon).", "rev-vdW-DF2 single point, 2 runs (100 atoms): 54 to 67 s each on 16 vCPUs (AMD EPYC).", "vdW-DF2 relaxation, 2 runs (100 atoms): 571 to 1,323 s each on 8 vCPUs (Intel Xeon).", "vdW-DF2 single point, 2 runs (100 atoms): 97 s each on 16 vCPUs (AMD EPYC).", "optB88-vdW relaxation, 2 runs (100 atoms): 224 to 1,033 s each on 8 vCPUs (Intel Xeon).", "optB88-vdW single point, 2 runs (100 atoms): 96 to 123 s each on 16 vCPUs (AMD EPYC, Intel Xeon)."]}